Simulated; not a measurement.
{"series": "cyclo[C(CH3)(NCH3)N(CH3)SiH]* → cyclo[C(CH3)(NCH3)N(CH3)Si]* + H*, on the clean faces of conductors", "what_changes": "the face", "about": "These values are gathered from the members' own records, and the series may have further members that aren't given here. A pair of members is compared in the methods that have both. The methods disagree on it if two put it in opposite orders, each by more than any stated margin, and it's otherwise too close to tell if one is within that margin. Signs are counted likewise. A percentage is null where the mean size is within the margin. Agreement between methods doesn't show that they're right.", "quantities": [{"quantity": "the reaction's energy, in eV", "methods_and_checks": ["Plane-wave PAW DFT. rev-vdW-DF2 made the structures and vibrations, from starts that learned potentials proposed, and r²SCAN+rVV10, optB88-vdW and RPBE are single points on those structures. optB88-vdW is close kin to rev-vdW-DF2, so their agreement shows little, and RPBE has no dispersion, so it binds large fragments too weakly. A star marks what is adsorbed. Each fragment is alone in its cell on a clean face, where a film that grows is crowded and rough. Energies are electronic, with no zero-point energy unless they say so. Against 9 binding energies of H, O and small molecules on Ru, Rh and Ir, derived from measurements, the mean absolute error was 0.33 eV (29% of the mean size) in rev-vdW-DF2, 0.49 (43%) in r²SCAN+rVV10, 0.33 (29%) in optB88-vdW and 0.29 (25%) in RPBE. In rev-vdW-DF2, all of them were too strong. RPBE's error is mostly that of NH₃ and two alkanes, which it binds too weakly or not at all. In rev-vdW-DF2, 7 differences between them of over 0.2 eV (0.61 on average) were 25% off, and 100% had the right sign. So rev-vdW-DF2 missed our pass mark (0.2 eV and 25%, with differences under 50% off and 85% right in sign). Trends between faces are barely tested. No measured case had a halogen, a precursor or a large ligand, or was on Mo or a compound."], "members": [{"member": "Co(0001)", "rev-vdW-DF2": -0.4, "r²SCAN+rVV10": -0.36, "optB88-vdW": -0.4, "RPBE": -0.4}, {"member": "Ir(111)", "rev-vdW-DF2": -0.71, "r²SCAN+rVV10": -0.88, "optB88-vdW": -0.62, "RPBE": -0.72}, {"member": "Ni(111)", "rev-vdW-DF2": -0.58, "r²SCAN+rVV10": -0.46, "optB88-vdW": -0.6, "RPBE": -0.55}, {"member": "NiSi(010)", "rev-vdW-DF2": -0.17, "r²SCAN+rVV10": -0.24, "RPBE": -0.23}]}, {"quantity": "the barrier, as the rise from the reactants to the highest of them, the top and the products, in eV", "methods_and_checks": ["Plane-wave PAW DFT. rev-vdW-DF2 made the structures and vibrations, from starts that learned potentials proposed, and r²SCAN+rVV10, optB88-vdW and RPBE are single points on those structures. optB88-vdW is close kin to rev-vdW-DF2, so their agreement shows little, and RPBE has no dispersion, so it binds large fragments too weakly. A star marks what is adsorbed. Each fragment is alone in its cell on a clean face, where a film that grows is crowded and rough. Energies are electronic, with no zero-point energy unless they say so. Against 15 barriers of small molecules on Ru, Rh, Ir and NiAl, derived from measurements (three are those of functionals that match molecular beams, one of them RPBE), the mean absolute error was 0.41 eV (46% of the mean size) in rev-vdW-DF2, 0.50 (55%) in r²SCAN+rVV10, 0.35 (39%) in optB88-vdW and 0.16 (18%) in RPBE. On average rev-vdW-DF2 put the 7 from the gas 0.56 eV (77%) too low, the 5 splittings on the surface 0.29 eV (31%) too low and the 3 recombinations 0.28 eV (22%) too high. In rev-vdW-DF2, 29 differences between them of over 0.2 eV (0.87 on average) were 58% off, and 86% had the right sign. So rev-vdW-DF2 missed our pass mark (0.2 eV and 25%, with differences under 50% off and 85% right in sign). RPBE met it. Trends between faces are barely tested. No measured case had a halogen, a precursor or a large ligand, or was on Mo or a silicide."], "members": [{"member": "Co(0001)", "note": "In DFT a rough band between a minimum of the reactants and one of the products showed no saddle above both, so the top is the highest minimum on it.", "rev-vdW-DF2": 0.0, "r²SCAN+rVV10": 0.0, "optB88-vdW": 0.0, "RPBE": 0.0}, {"member": "Ir(111)", "rev-vdW-DF2": 0.45, "r²SCAN+rVV10": 0.41, "optB88-vdW": 0.51, "RPBE": 0.44}, {"member": "Ni(111)", "note": "In DFT a rough band between a minimum of the reactants and one of the products showed no saddle above both, so the top is the highest minimum on it. ", "rev-vdW-DF2": 0.0, "r²SCAN+rVV10": 0.0, "optB88-vdW": 0.0, "RPBE": 0.0}, {"member": "NiSi(010)", "note": "On the lowest proposed path DFT couldn't converge this step's saddle, so the barrier is only an estimate, which may be too high or too low. ", "r²SCAN+rVV10": 0.12, "optB88-vdW": 0.16, "RPBE": 0.18}]}]}